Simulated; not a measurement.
{"formula": "La4MnOSe6", "space_group": "P6_3mc", "property": "pair of antisites", "of": {"defect": "La and Mn on each other's sites", "charge": 0}, "method": {"name": "r²SCAN supercell, relaxed in a fixed cell", "program": "dft", "known_error": "It wasn't checked against measurement; in our tests larger cells changed it by up to 0.52 eV, and may change it by more where the two atoms aren't neighbours or leave their sites."}, "notes": ["Two nearby atoms of unlike elements, from among La and Mn, were exchanged in an antiferromagnetic supercell of 72 atoms that repeats every 12.1 Å, and all atoms were relaxed in the fixed cell.", "Only the neutral defect was calculated, though in a crystal with a gap a charged one may cost less.", "An element's sites are numbered in the order in which the structure lists them.", "The remaining notes are on the crystal's structure and ground state.", "r²SCAN can choose the wrong magnetic order, or give one to a crystal that really has none."], "caution": "The crystal's structure or ground state is in some doubt; see the notes after the results.", "structure": {"cell": {"a": 9.814, "c": 7.114}, "sites": [["La", "2b", "1/3", "2/3", 0], ["La", "6c", 0.1999, 0.8001, 0.4524], ["Mn", "2a", 0, 0, 0.2789], ["O", "2b", "1/3", "2/3", 0.3362], ["Se", "6c", 0.1247, 0.8753, 0.0552], ["Se", "6c", 0.47, 0.53, 0.7373]], "relaxed_in": "r²SCAN", "starting_structure": "a measured one from the Crystallography Open Database"}, "values": {"energy_to_exchange_two_nearby_atoms_eV": 2.03}, "ground_state": {"method": "r²SCAN", "program": "dft", "energy_above_hull_meV_per_atom": 5, "magnetic_order": "antiferromagnetic"}, "notes_on_the_results": {"notes": ["The cheapest pair is La2–Mn (3.62 Å), whose exchange takes 2.03 eV.", "The mean distance to the atoms that were nearest to each site goes from 2.41 to 2.10 Å with Mn on La2's site (1 O) and from 2.77 to 2.95 Å with La on Mn's site (6 Se, which end at 2.86 to 3.09 Å). The distances that shorten by 0.4 Å or more, to under 3.6 Å, are 1 La–Se from 3.57 to 3.13 Å, 2 Mn–Se from 3.06 to 2.56 Å and 1 La–Mn from 3.93 to 3.48 Å. One Mn atom moves by 0.7 Å.", "The exchanged atoms' moments: Mn +4.0 μB, against +4.4 on its own site. Each is counted in a sphere whose size follows the atom's shortest bond, so part of a change can come from that. The crystal's gap in r²SCAN is 1.94 eV, and the swap leaves no level deep in it, and no free electrons or holes.", "A learned potential (PET-OMat) gave DFT its first guesses, and found no other low minimum by pushing the atoms around this pair, leaving aside any in which it goes back. Also relaxed: La1–Mn (5.88 Å), 0.28 eV higher; La1–Mn (6.00 Å), 0.28 eV higher; La2–Mn (4.12 Å), 0.44 eV higher.", "The remaining notes are on the crystal's structure and ground state.", "Without a U, the gap in r²SCAN of a compound with moments on an open d shell can be several times too narrow."]}, "run_times": {"this_property": ["The learned potential PET-OMat, relaxations of a supercell with an antisite pair (72 atoms, 4 defect positions): 39 s on 16 vCPUs (Intel Xeon).", "r²SCAN relaxation in a fixed cell, 6 runs (72 atoms, 4 k-points, spin-polarised): from 61 s (2 steps) to 1.8 min (5 steps) on 16 vCPUs (AMD EPYC), summing to 9.3 min.", "r²SCAN single point, 6 runs (spin-polarised): from 43 s (72 atoms, 4 k-points) to 4.5 min (72 atoms, 3×3×3 k-mesh) on 16 vCPUs (AMD EPYC), summing to 8.4 min.", "r²SCAN single point (24 atoms, 12 k-points, spin-polarised): 24 s on 4 vCPUs (AMD EPYC).", "Together these used 4.9 vCPU-hours.", "Its runs, timed or not, include those on the perfect crystal."]}}